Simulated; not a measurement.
{"formula": "K2TiI2Cl4", "space_group": "I4/mmm", "property": "effective masses", "method": {"name": "r²SCAN+rVV10 without spin–orbit coupling or phonons, as the bare bands' conductivity masses, averaged over each edge's carriers at 300 K", "program": "The DFT code and BoltzTraP2 26.3.1", "known_error": "In our tests against HSE06 with spin–orbit coupling, r²SCAN's mean masses were 8% off for the electrons of 12 semiconductors and 13% off for the holes of nine, which were mostly too light."}, "notes": ["A carrier's mass is the harmonic mean over directions.", "The distance to the next band is the least at one k-point, among the states within 0.1 eV of the edge.", "Spin–orbit coupling on its heavy atoms can change the masses markedly.", "Coordinates of k are in the reciprocal axes of the conventional cell.", "The remaining notes are on the crystal's structure and ground state.", "The gap of a halide in r²SCAN+rVV10 is typically 25 to 35% too narrow, by our tests.", "With spin–orbit coupling a gap in r²SCAN+rVV10 is usually too narrow, so it needn't be nearer the real one than the gap without."], "values": {"electron_mass_mₑ": 2.9, "electron_masses_by_direction_mₑ": {"in the ab plane": 4.8, "along c": 1.6}, "electron_density_of_states_mass_mₑ": 8.9, "effective_density_of_conduction_states_at_300_K_per_cm3": 6.6e+20, "conduction_bottom_at": "zone-boundary point k = (0.5, 0.5, 0)", "distance_to_the_next_conduction_band_eV": 0.0, "hole_mass_mₑ": 1.4, "hole_masses_by_direction_mₑ": {"in the ab plane": 2.3, "along c": 0.76}, "hole_density_of_states_mass_mₑ": 2.0, "effective_density_of_valence_states_at_300_K_per_cm3": 7.2e+19, "valence_top_at": "Γ", "distance_to_the_next_valence_band_eV": 0.0}, "structure": {"cell": {"a": 7.15, "c": 10.7}, "sites": [["K", "4d", 0, 0.5, 0.25], ["Ti", "2a", 0, 0, 0], ["I", "4e", 0, 0, 0.2609], ["Cl", "8h", 0.2299, 0.2299, 0]], "relaxed_in": "r²SCAN+rVV10", "starting_structure": "a calculated one from the Alexandria database"}, "ground_state": {"method": "r²SCAN+rVV10", "program": "dft", "energy_above_hull_meV_per_atom": 23, "magnetic_order": "none"}, "notes_on_the_results": {"notes": ["The conduction band comes within 0.02 eV of its bottom at Γ too."]}, "run_times": {"this_property": ["r²SCAN+rVV10 single point with band energies, 2 runs (9 atoms, 75 k-points): 12 s (bands at 1 k-point) and 14 s (bands at 27 k-points) on 4 vCPUs (Intel Xeon).", "r²SCAN+rVV10 single point with band energies, 4 runs (9 atoms, 75 k-points): from 6 s (bands at 151 k-points) to 19 s (bands at 320 k-points) on 16 vCPUs, summing to 42 s.", "BoltzTraP2, band interpolation and Boltzmann transport (9 atoms, 8 bands, 400 irreducible k-points): 6 s on 4 vCPUs (AMD EPYC).", "Together these used 13 vCPU-minutes."]}}